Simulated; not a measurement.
{"formula": "HfNbRu2", "space_group": "Fm-3m", "property": "Bader charges", "method": {"name": "r²SCAN, with Bader's analysis of the density", "program": "our DFT code", "known_error": "In our tests on over 100 crystals, our DFT code's and VASP's mean charges of an element differed by 0.01 e in the median, and by about 0.3 e at most, in perchlorates, where our DFT code's match a calculation with all the electrons."}, "notes": ["A Bader charge is not an oxidation state: in a salt it's usually smaller, and in an alloy it also counts how the atoms share the space.", "Our own script averages the atoms' charges, and gives any maximum of the density on a bond between two like atoms of a non-metal or metalloid to those atoms.", "Electrons between the atoms, as in an electride, count as an atom's unless the density has a maximum there.", "The values leave out spin–orbit coupling."], "caution": "The crystal's structure or ground state is in some doubt; see the notes after the results.", "values": {"mean_charges_e": {"Hf": 1.57, "Nb": 1.11, "Ru": -1.34}, "mean_basin_volumes_Å3": {"Hf": 12.5, "Nb": 13.8, "Ru": 19.4}}, "structure": {"cell": {"a": 6.387}, "sites": [["Hf", "4a", 0, 0, 0], ["Nb", "4b", 0.5, 0.5, 0.5], ["Ru", "8c", 0.25, 0.25, 0.25]], "relaxed_in": "r²SCAN", "starting_structure": "a calculated one from the Materials Project"}, "ground_state": {"method": "r²SCAN", "program": "our DFT code", "energy_above_hull_meV_per_atom": 62, "magnetic_order": "ferromagnetic", "kind_of_order_is_decided_in_this_method": false}, "notes_on_the_results": {"notes": ["The remaining notes are on the crystal's structure and ground state.", "The magnetic order is undecided, since the lowest states are too close to rank with confidence. DFT often gives a metal weak moments that the real one lacks, so this one's may not be real."]}, "run_times": {"this_property": ["Our DFT code, r²SCAN single point with Bader charges (4 atoms, 15×15×15 k-mesh, spin-polarised): 50 s on 4 vCPUs (AMD EPYC)."]}}